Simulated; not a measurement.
{"formula": "Ta2Nb5Co6", "space_group": "R-3m", "property": "plasma frequency and Fermi velocity", "method": {"name": "r²SCAN", "program": "The DFT code and BoltzTraP2 26.3.1", "known_error": "In our tests on 28 metals, its plasma frequencies missed the measured ones by 13% in the median and were mostly too high, most of all in the magnets Fe and FeSn, at 1.7 and 2.6 times the measured."}, "notes": ["BoltzTraP2 interpolated the bands from 2350 irreducible k-points. The sums over the Fermi surface are at 300 K, without spin–orbit coupling, averaged over magnetic domains. The plasma frequency is Drude's, unscreened. All electrons are taken to have one mean free path λ, which isn't calculated. Correlations that make electrons heavier are left out.", "These are the figures of the magnetic order that is given, and can change much with that order.", "The remaining notes are on the crystal's structure and ground state.", "r²SCAN puts the magnetic metals Cr, Fe and Co too low in energy beside many of their compounds, so one that has been made can seem unstable, most of all where that element is among its competing phases.", "r²SCAN can give a metal moments that are too large, or that the real one lacks, and can choose the wrong order."], "caution": "The crystal's structure or ground state is in some doubt; see the notes after the results.", "structure": {"cell": {"a": 4.966, "c": 26.127}, "sites": [["Ta", "6c", 0, 0, 0.1655], ["Nb", "3a", 0, 0, 0], ["Nb", "6c", 0, 0, 0.3462], ["Nb", "6c", 0, 0, 0.4508], ["Co", "18h", 0.1627, 0.8373, 0.7457]], "relaxed_in": "r²SCAN", "starting_structure": "a calculated one from the Open Quantum Materials Database"}, "values": {"plasma_frequency_eV": 2.05, "rms_fermi_velocity_1e5_m_per_s": 1.54, "resistivity_times_mean_free_path_1e-16_ohm_m2": 20.0, "lowest_plasma_frequency_eV": 1.87, "highest_plasma_frequency_eV": 2.14, "resistivity_times_mean_free_path_along_best_axis_1e-16_ohm_m2": 18.6, "resistivity_times_mean_free_path_along_worst_axis_1e-16_ohm_m2": 23.4}, "ground_state": {"method": "r²SCAN", "program": "dft", "energy_above_hull_meV_per_atom": 39, "magnetic_order": "antiferromagnetic", "kind_of_order_is_decided_in_this_method": false}, "notes_on_the_results": {"notes": ["The plasma frequency is 2.14 eV in the ab plane and 1.87 along c, with a root mean square of 2.05. On their own k-mesh, these sums have 0.97 states per eV and atom at the Fermi level.", "The resistivity times λ is 18.6 × 10⁻¹⁶ Ω m² in the ab plane and 23.4 along c, with a harmonic mean of 20.0.", "The remaining notes are on the crystal's structure and ground state.", "The magnetic order is undecided, since the lowest states are too close to rank with confidence.", "In its magnetic order, a distortion strains the crystal by up to 1.5% and shifts atoms by up to 0.01 Å, which is averaged out in the structure that is given."]}, "run_times": {"this_property": ["r²SCAN single point with band energies, 13 runs (13 atoms, 500 k-points, spin-polarised): from 58 s (bands at 113 k-points) to 2.8 min (bands at 323 k-points) on 16 vCPUs, summing to 26 min.", "BoltzTraP2, band interpolation and Boltzmann transport, 4 runs (13 atoms, 18 bands): from 6 s (113 irreducible k-points) to 30 s (2,350 irreducible k-points) on 4 vCPUs (AMD EPYC), summing to 54 s.", "Together these used 6.9 vCPU-hours."]}}